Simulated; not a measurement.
{"formula": "Cu2SnS3", "space_group": "Cmc2_1", "property": "phonon spectrum", "method": {"name": "harmonic phonons by finite displacements in r²SCAN", "program": "The DFT code for the forces and phonopy 4.13 for the interpolation, with our own scripts for the force constants and sums", "known_error": "In our tests on crystals that r²SCAN makes metals without moments, the entropy at 298 K was typically 2% from the measured one and at worst 13% too low (13 crystals), the highest optical frequency at Γ, without any longitudinal shift, typically 4% and at worst 14% (14), and the zone's boundary wasn't tested."}, "notes": ["The force constants are from frozen waves at 6 distinct wavevectors, on a superlattice that is at least 12 Å across.", "The electrons are smeared by 0.15 eV, which weakens any anomaly that comes from the Fermi surface.", "The sums over the modes are given whether or not the crystal survives to each temperature, and leave out anharmonicity, thermal expansion and the electrons' part.", "The k-points can move a metal's low modes far: in our tests a denser mesh raised one by half in one metal, and made a large imaginary one real in another.", "An instability that the Fermi surface causes between the calculated wavevectors could be missed, as could a weak one to a uniform strain.", "The Debye temperature is that of a Debye spectrum with the same mean frequency, and can lie far from the usual one, which rests on the sound waves.", "The dispersion's lines are in the reciprocal axes of the conventional cell, and run from Γ up to the wave that doubles the primitive cell. A point with * is interpolated, which is least sure for the lowest branches, and can make a real mode imaginary.", "Wavevectors q are in the reciprocal axes of the conventional cell.", "The values leave out spin–orbit coupling.", "The remaining notes are on the crystal's structure and ground state.", "r²SCAN puts Cu's and Ag's filled d levels too high, so such a compound's gap is typically 0.6 to 1.1 eV too narrow, and can close."], "caution": "Some of these results are doubtful; see the notes after them.", "values": {"has_imaginary_modes": false, "highest_frequency_cm-1": 366, "optical_frequencies_at_gamma_cm-1": [53, 59, 81, 82, 84, 85, 87, 91, 95, 96, 129, 132, 139, 140, 145, 227, 230, 233, 237, 250, 264, 267, 267, 273, 275, 278, 294, 295, 304, 336, 345, 352, 358], "frequencies_at_zone_boundary_cm-1": {"q = (0, 0, 1/2)": [45, 45, 46, 46, 66, 66, 74, 74, 89, 89, 90, 90, 118, 118, 138, 138, 145, 145, 229, 229, 243, 243, 258, 258, 258, 258, 282, 282, 287, 287, 300, 300, 339, 339, 355, 355], "q = (1, 0, 0)": [54, 57, 60, 60, 61, 72, 79, 79, 82, 90, 93, 95, 108, 109, 128, 141, 141, 144, 234, 236, 244, 245, 246, 259, 259, 264, 265, 283, 287, 291, 297, 300, 328, 340, 360, 366], "q = (1/2, 1/2, 0)": [56, 56, 59, 62, 64, 75, 77, 79, 81, 89, 93, 96, 106, 107, 132, 136, 144, 144, 232, 233, 241, 247, 252, 255, 265, 267, 268, 281, 282, 292, 300, 301, 338, 342, 356, 361], "q = (1, 0, 1/2)": [68, 68, 70, 70, 73, 73, 73, 73, 79, 79, 79, 79, 129, 129, 131, 131, 143, 143, 235, 235, 254, 254, 256, 256, 262, 262, 267, 267, 289, 289, 299, 299, 334, 334, 362, 362], "q = (1/2, 1/2, 1/2)": [69, 69, 70, 70, 73, 73, 74, 74, 77, 77, 79, 79, 128, 128, 134, 134, 142, 142, 234, 234, 253, 253, 255, 255, 262, 262, 271, 271, 289, 289, 297, 297, 339, 339, 358, 358]}, "dispersion_cm-1": {"(ζ, 0, 0)": {"ζ = 0": [0, 0, 0, 53, 59, 81, 82, 84, 85, 87, 91, 95, 96, 129, 132, 139, 140, 145, 227, 230, 233, 237, 250, 265, 267, 267, 273, 275, 278, 294, 295, 304, 336, 345, 352, 358], "ζ = 1/2*": [31, 37, 64, 71, 72, 74, 76, 76, 82, 83, 86, 92, 96, 127, 128, 141, 142, 143, 226, 231, 238, 240, 254, 258, 262, 268, 270, 279, 280, 295, 299, 300, 333, 344, 355, 361], "ζ = 1": [54, 57, 60, 60, 61, 72, 79, 79, 82, 90, 93, 95, 108, 109, 128, 141, 141, 144, 234, 236, 244, 245, 246, 259, 259, 264, 265, 283, 287, 291, 297, 300, 328, 340, 360, 366]}, "(0, ζ, 0)": {"ζ = 0": [0, 0, 0, 53, 59, 81, 82, 84, 85, 87, 91, 95, 96, 129, 132, 139, 140, 145, 227, 230, 233, 237, 250, 265, 267, 267, 273, 275, 278, 294, 295, 304, 336, 345, 352, 358], "ζ = 1/2*": [48, 49, 63, 64, 70, 72, 73, 78, 81, 90, 92, 97, 100, 121, 127, 136, 144, 144, 232, 234, 239, 249, 251, 260, 262, 264, 272, 281, 284, 289, 298, 303, 337, 341, 356, 362], "ζ = 1": [54, 57, 60, 60, 61, 72, 79, 79, 82, 90, 93, 95, 108, 109, 128, 141, 141, 144, 234, 236, 244, 245, 246, 259, 259, 264, 265, 283, 287, 291, 297, 300, 328, 340, 360, 366]}, "(0, 0, ζ)": {"ζ = 0": [0, 0, 0, 53, 59, 81, 82, 84, 85, 87, 91, 95, 96, 129, 132, 139, 140, 145, 227, 230, 233, 237, 250, 265, 267, 267, 273, 275, 278, 294, 295, 304, 336, 345, 352, 358], "ζ = 1/4*": [27, 27, 52, 56, 70, 74, 75, 79, 85, 86, 88, 90, 93, 133, 136, 140, 142, 143, 228, 230, 237, 239, 251, 261, 262, 271, 279, 281, 282, 284, 295, 305, 337, 343, 353, 357], "ζ = 1/2": [45, 45, 46, 46, 66, 66, 74, 74, 89, 89, 90, 90, 118, 118, 138, 138, 145, 145, 229, 229, 243, 243, 258, 258, 258, 258, 282, 282, 287, 287, 300, 300, 339, 339, 355, 355]}}, "density_of_states": {"bin_width_cm-1": 20, "percent_of_modes": [0, 1, 4, 19, 11, 2, 8, 6, 0, 0, 0, 7, 10, 10, 10, 2, 4, 5, 2]}, "mean_frequency_cm-1": 188, "mean_frequency_by_element_cm-1": {"Cu": 113, "Sn": 133, "S": 256}, "debye_temperature_of_the_mean_frequency_K": 360, "widest_gap_cm-1": 81, "branch_groups": [{"branches": 18, "range_cm-1": [0, 145], "kinetic_energy_percent": {"Cu": 59, "Sn": 27, "S": 14}}, {"branches": 14, "range_cm-1": [226, 305], "kinetic_energy_percent": {"S": 87}}, {"branches": 2, "range_cm-1": [328, 345], "kinetic_energy_percent": {"S": 87, "Sn": 13}}, {"branches": 2, "range_cm-1": [352, 366], "kinetic_energy_percent": {"S": 80, "Sn": 20}}], "zero_point_energy_meV_per_atom": 34.9, "vibrational_free_energy_meV_per_atom": {"50 K": 34, "100 K": 30, "200 K": 11, "298 K": -18, "600 K": -151, "1000 K": -385}, "vibrational_entropy_J_per_K_mol_atoms": {"50 K": 4.3, "100 K": 11.8, "200 K": 24.3, "298 K": 33.0, "600 K": 49.7, "1000 K": 62.3}, "isochoric_heat_capacity_J_per_K_mol_atoms": {"50 K": 7.6, "100 K": 14.4, "200 K": 20.9, "298 K": 22.9, "600 K": 24.4, "1000 K": 24.7}, "isochoric_specific_heat_at_298_K_J_per_g_K": 0.402, "mean_on_site_force_constant_N_per_m": {"Cu": 60, "Sn": 188, "S": 136}, "rms_displacement_along_one_axis_at_298_K_Å": {"Cu": 0.126, "Sn": 0.097, "S": 0.099}, "rms_displacement_along_one_axis_at_0_K_Å": {"Cu": 0.054, "Sn": 0.039, "S": 0.051}, "rms_displacement_by_axis_at_298_K_Å": {"Cu": {"a": 0.128, "b": 0.127, "c": 0.123}, "Sn": {"a": 0.097, "b": 0.098, "c": 0.095}, "S": {"a": 0.099, "b": 0.1, "c": 0.098}}}, "measured": ["Measured on Cu2SnS3 (phase not stated): Debye temperature 214 K.", "Measured on Cu2SnS3 (phase not stated): heat capacity 151 J/(mol K), or 25.1 J/(K·mol of atoms) (300 K).", "Measured on Cu2SnS3 (phase not stated): heat capacity 151 J/(mol K) (300 K).", "Measured on Cu2SnS3 (phase not stated): standard entropy 196.3 J/(mol K), or 32.72 J/(K·mol of atoms) (298 K, EMF).", "Measured on Cu2SnS3 (phase not stated): standard entropy 196.3 J/(mol K) (298 K, EMF)."], "structure": {"cell": {"a": 11.439, "b": 6.619, "c": 6.339}, "sites": [["Cu", "8b", 0.1693, 0.1645, 0], ["Sn", "4a", 0, 0.3158, 0.4817], ["S", "4a", 0, 0.3175, 0.8789], ["S", "8b", 0.1766, 0.1564, 0.3612]], "relaxed_in": "r²SCAN", "starting_structure": "a calculated one from the Alexandria database"}, "ground_state": {"method": "r²SCAN", "program": "dft", "energy_above_hull_meV_per_atom": 30, "magnetic_order": "none"}, "notes_on_the_results": {"notes": ["The zone's boundary is listed only where a wave doubles the cell. The softest mode there has 43% of its kinetic energy on Cu, 32% on Sn and 24% on S, and moves the atoms mostly along a. Cu moves furthest.", "It's calculated as a metal, without LO–TO splitting, so if the real crystal has a gap, the top of each band of modes may be too low.", "The remaining notes are on the crystal's structure and ground state.", "Another structure of this formula, a measured one (COD 7246217) in space group Cc, lies 10 meV per atom below the crystal."]}, "run_times": {"this_property": ["r²SCAN single point (12 atoms, 256 k-points): 78 s on 4 vCPUs (Intel Xeon).", "r²SCAN single point, 89 runs: from 14 s (12 atoms, 256 k-points) to 1.9 min (24 atoms, 128 k-points) on 16 vCPUs, summing to 81 min.", "phonopy, phonon spectrum and thermal properties from given force constants (12 atoms): 2 s on 4 vCPUs (AMD EPYC).", "phonopy, phonon density of states from given force constants (12 atoms): 3 s on 4 vCPUs (AMD EPYC).", "phonopy, phonon dispersion from given force constants (12 atoms): 3 s on 4 vCPUs (AMD EPYC).", "Together these used 22 vCPU-hours."]}}